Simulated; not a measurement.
{"formula": "As2TeSe2", "space_group": "C2/m", "property": "infrared spectrum", "method": {"name": "r²SCAN+rVV10, from the harmonic vibrations at Γ and the Born charges, with the response to a field in r²SCAN", "program": "dft", "known_error": "In our tests of r²SCAN on 200 measured infrared and Raman lines of 41 crystals, half of the frequencies were within 1.6% and nine in ten within 7%, soft ones worst, but no intensity was compared with a measurement."}, "notes": ["By symmetry, the optical modes are 10Ag + 5Bg, seen in Raman spectra alone; and 4Au + 8Bu, seen in infrared spectra alone.", "The lines are at their harmonic, transverse frequencies. Stability away from Γ wasn't calculated. Only some are described one by one, mostly the strongest. Intensities are areas, averaged over directions and for a mole of the formula as it's written. A relative one has the largest as 100, and is null where symmetry forbids the line. Brackets give the direction of the field that is absorbed. Only the main shares of the kinetic energy are given. A line with no motion named may still stretch bonds.", "The values leave out spin–orbit coupling.", "The remaining notes are on the crystal's structure and ground state.", "Without spin–orbit coupling, a narrow gap in r²SCAN+rVV10 of a compound of Sb, Te, Hg or Tl can be too wide as well as too narrow."], "caution": "Some of these results are doubtful; see the notes after them.", "structure": {"cell": {"a": 14.326, "b": 3.842, "c": 9.509, "beta": 94.85}, "sites": [["As", "4i", 0.1178, 0, 0.4333], ["As", "4i", 0.2952, 0, 0.8632], ["Te", "4i", 0.4737, 0, 0.7212], ["Se", "4i", 0.1373, 0, 0.9653], ["Se", "4i", 0.2662, 0, 0.3298]], "relaxed_in": "r²SCAN+rVV10", "starting_structure": "a calculated one, made by putting other elements into a structure from the Materials Project or the Crystallography Open Database and relaxing it with the learned potential PET-OMat"}, "values": {"infrared_active_lines": 12, "strongest_line_cm-1": 52, "its_intensity_km_per_mol": 641, "total_intensity_km_per_mol": 2436, "highest_polar_longitudinal_frequency_cm-1": 246, "lines": [{"frequency_cm-1": 39, "symmetry": "Ag", "relative_intensity": null, "raman_active": true, "kinetic_energy": "Te 49%, As 36%"}, {"frequency_cm-1": 52, "symmetry": "Au (∥ b)", "relative_intensity": 100, "raman_active": false, "kinetic_energy": "As 80%", "motion": "stretches As–Se"}, {"frequency_cm-1": 75, "symmetry": "Au (∥ b)", "relative_intensity": 93, "raman_active": false, "kinetic_energy": "Se 63%, Te 24%", "motion": "stretches As–Se"}, {"frequency_cm-1": 93, "symmetry": "Bu (⊥ b)", "relative_intensity": 23, "raman_active": false, "kinetic_energy": "As 36%, Te 33%, Se 31%"}, {"frequency_cm-1": 112, "symmetry": "Bu (⊥ b)", "relative_intensity": 22, "raman_active": false, "kinetic_energy": "Se 39%, Te 33%, As 28%"}, {"frequency_cm-1": 138, "symmetry": "Bu (⊥ b)", "relative_intensity": 47, "raman_active": false, "kinetic_energy": "Se 81%, As 17%", "motion": "stretches As–Se"}, {"frequency_cm-1": 140, "symmetry": "Au (∥ b)", "relative_intensity": 12, "raman_active": false, "kinetic_energy": "Se 89%"}, {"frequency_cm-1": 174, "symmetry": "Bu (⊥ b)", "relative_intensity": 44, "raman_active": false, "kinetic_energy": "Se 52%, As 32%, Te 16%", "motion": "stretches As–Se"}, {"frequency_cm-1": 235, "symmetry": "Bu (⊥ b)", "relative_intensity": 11, "raman_active": false, "kinetic_energy": "As 67%, Se 22%", "motion": "stretches As–Se"}, {"frequency_cm-1": 241, "symmetry": "Ag", "relative_intensity": null, "raman_active": true, "kinetic_energy": "As 60%, Se 38%", "motion": "stretches As–Se"}], "all_absorbing_lines_cm-1": [43, 52, 75, 93, 112, 138, 140, 167, 174, 207, 235, 239], "their_relative_intensities": [8, 100, 93, 23, 22, 47, 12, 9, 44, 1, 11, 9]}, "ground_state": {"method": "r²SCAN+rVV10", "program": "dft", "energy_above_hull_meV_per_atom": 2, "magnetic_order": "none"}, "notes_on_the_results": {"notes": ["The second strongest line, at 75 cm⁻¹, is 93% as strong as the strongest, so a small error could make them change places.", "The Born charges, as means over directions and each element's atoms, are 3.74 for As, −1.33 for Te and −3.08 for Se."]}, "run_times": {"this_property": ["r²SCAN+rVV10 finite-difference Γ-point phonons with their ground state, 2 runs (10 atoms): 4.8 min (108 k-points) and 11 min (432 k-points) on 16 vCPUs (AMD EPYC).", "r²SCAN DFPT permittivity and Born charges with their ground state (10 atoms, 108 k-points, 720-point k-mesh for the field's response in a reduced basis): 5.5 min on 16 vCPUs (AMD EPYC).", "r²SCAN DFPT permittivity and Born charges with their ground state (10 atoms, 432 k-points, 3,360-point k-mesh for the field's response in a reduced basis): 23 min on 32 vCPUs (AMD EPYC).", "Together these used 18 vCPU-hours."]}}